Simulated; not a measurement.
{"formula": "CsHg(CO3)2", "space_group": "C2/c", "property": "orbital make-up of the electronic states", "method": {"name": "r²SCAN, with Löwdin's projections of the states", "program": "our DFT code", "known_error": "In our tests on 61 crystals, our DFT code and VASP agreed within 0.05 eV on a centre and 1 point on a share nine times in ten, but another choice of orbitals often changes a share by 10 to 60% of itself, and typically moves a centre by 0.1 eV, or by 0.3 for an early metal's d and 0.7 for a metal's p."}, "notes": ["Our DFT code projects the states on free atoms' orbitals, made orthogonal by Löwdin's method, and our own script averages over energy, so counts and shares are approximate.", "A shell's centre is the mean energy of the middle 80% of its filled states, over all its element's atoms, and its marks are the means around their 10% and 90% points. Its count includes its share of the bonds, so a formally empty shell has one too.", "What a shell has below the lowest energy that is counted, as in the 2s bands of N, O and F, is left out, so its count can be short.", "Energies are from the valence-band top, and states are counted down to −12 eV, or −17 for Cs 5p and Hg 5d. A shell may have gaps between its marks, so its centre is a mean and needn't be a level. Weight in a distant band can pull a mark far out, and the centre too.", "The shares of the highest filled and the lowest empty state are means over any states that are degenerate with them. Those within 0.3 eV can differ, since a flatter band nearby can outweigh that state.", "The rest of the states lies in shells that aren't named, such as most elements' outer s, or in no orbital, as between the atoms. Most metals' empty p shells aren't projected on, so their neighbours' counts and shares take in part of that weight.", "The empty d shell of Cs isn't projected on, so the other atoms' shares take in part of that weight.", "These states are calculated without spin–orbit coupling, which would split Cs 5p and Hg 5d.", "The remaining notes are on the crystal's structure and ground state.", "r²SCAN can choose the wrong magnetic order, or give one to a crystal that really has none."], "caution": "The crystal's structure or ground state is in some doubt; see the notes after the results.", "structure": {"cell": {"a": 11.503, "b": 9.09, "c": 8.09, "beta": 126}, "sites": [["Cs", "4e", 0, 0.1932, 0.25], ["Hg", "4e", 0, 0.7, 0.25], ["C", "8f", 0.2345, 0.4136, 0.1199], ["O", "8f", 0.1385, 0.0939, 0.7182], ["O", "8f", 0.1592, 0.2904, 0.0567], ["O", "8f", 0.1798, 0.4698, 0.5197]], "relaxed_in": "r²SCAN", "starting_structure": "a calculated one from the Alexandria database"}, "values": {"filled_shells": {"Cs 5p": {"electrons_per_atom": 6.0, "centre_eV": -5.78, "lower_mark_eV": -6.7, "upper_mark_eV": -5.0}, "Hg 5d": {"electrons_per_atom": 9.8, "centre_eV": -5.55, "lower_mark_eV": -7.4, "upper_mark_eV": -4.0}, "C 2p": {"electrons_per_atom": 1.4, "centre_eV": -5.88, "lower_mark_eV": -7.4, "upper_mark_eV": -4.6}, "O 2p": {"electrons_per_atom": 4.7, "centre_eV": -3.3, "lower_mark_eV": -7.4, "upper_mark_eV": -0.9}}, "shares_within_0.3_eV_of_the_valence_band_top_percent": {"O 2p": 95, "Hg 5d": 1, "the rest": 3}, "shares_within_0.3_eV_of_the_conduction_band_bottom_percent": {"O 2p": 92, "Hg 5d": 4, "the rest": 3}, "shares_of_the_highest_filled_state_percent": {"O 2p": 96, "Hg 5d": 1, "the rest": 3}, "shares_of_the_lowest_empty_state_percent": {"O 2p": 93, "Hg 5d": 4, "the rest": 3}}, "ground_state": {"method": "r²SCAN", "program": "our DFT code", "energy_above_hull_meV_per_atom": 59, "magnetic_order": "antiferromagnetic"}, "notes_on_the_results": {"notes": ["The highest energy at which Cs 5p holds most of the states is −5.66 eV, with no empty range between that and the next filled states.", "The remaining notes are on the crystal's structure and ground state.", "Each spin is spread over several atoms or lies between them. The spin density's absolute value adds up to 1.04 μB per formula unit, and the moments within atomic spheres, without their signs, to 0.57. The state that counts as parallel spins has a net moment of 1.00 μB per formula unit.", "In r²SCAN, a gap as narrow as this crystal's is often half the real one, or less."]}, "run_times": {"this_property": ["Our DFT code, r²SCAN single point with density of states (20 atoms, 5×5×5 k-mesh, 9×9×9 k-mesh for the density of states, spin-polarised): 3.8 min on 16 vCPUs (Intel Xeon)."]}}